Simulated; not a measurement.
{"material": "Hf0.5Zr0.5O2 with Ca on 6.25% of the cation sites and compensating vacancies on 3.12% of the O sites, as a (111) film at 0% biaxial strain", "series": ["Hf0.5Zr0.5O2 with n Ca on cation sites and n anion vacancies, in a cell of 32 formula units, as a (111) film at 0% strain: the number n changes", "Hf0.5Zr0.5O2 with 2 X on cation sites and 2 anion vacancies, in a cell of 32 formula units, as a (111) film at 0% strain: the element X changes", "Fluorite oxides with 2 Ca on cation sites and 2 anion vacancies, in a cell of 32 formula units, as a (111) film at 0% strain: the host changes", "Hf0.5Zr0.5O2 with 2 Ca on cation sites and 2 anion vacancies, in a cell of 32 formula units, as a (111) film: the strain changes"], "method": "Plane-wave PAW DFT in our DFT code, with static nuclei, in a neutral periodic cell of 32 formula units, Hf15Zr15Ca2O62. Structures were searched with the learned potential PET-MAD, which also proposed the steps, and relaxed on r²SCAN+rVV10's forces at the k-point (¼, ¼, ¼). Values in r²SCAN, PBEsol and LDA are each relaxed again in that functional, on its own lattice, and HSE06's are single points on the r²SCAN+rVV10 structures. Energies, gaps and charges are taken on four k-points that include Γ, after a search for lower electronic states, which also tries spin in the main method, and in the others if the gap is narrow. A gap is between the last filled and the first empty level there, a defect's included. The smooth cutoff is centred at 570 eV, or 510 eV in HSE06. The film is a bulk cell with no surfaces, whose plane is held at this strain from the same composition's stress-free polar phase (positive is tensile). It can stretch and shear out of that plane. The polar phase's long axis is a, its polar and spacer layers alternate along b, and its polar axis is c. Space groups are those of the pure oxides. The starting state was tested for a plateau by relaxing its atoms further, towards 0.001 eV/Å, and then its cell if they moved, and any fall of over 0.5 meV per formula unit was kept. The reversed states and any minimum on a route weren't tested so. The cations are in one fixed quasi-random arrangement. Coordinations are Hoppe's effective ones, with their weighted bond lengths. The dopants' and vacancies' sites aren't searched again in the reversed state, so it can differ in energy. Uniform reversal is a climbing elastic band on which the rows of anions along c are held in step, as is the ions' net shift along a and b. The atoms are otherwise free. A barrier is its top over the starting state. That top wasn't tested for a second unstable direction, so a lower way may lie beside it. The polarisation is half the charge that a reversal moves along c, by Berry phases. Those phases, and the images' and the reversed state's energies, are at (¼, ¼, ¼). The steepest slope is the field along c at which the band's own path would run downhill throughout. Nothing is relaxed in a field, so it only estimates the intrinsic coercive field. Real films switch by nuclei and moving walls, at lower fields. The free path holds no atoms, and its barrier depends on the cell's size. It was searched with PET-MAD, on which its way between the saddles rests. The other methods have only the saddle that is highest in the main one.", "known_errors": ["The checks against measurements give mean differences, for r²SCAN+rVV10 unless another method is named. Our marks were set beforehand. A value's is in brackets, and changes between compositions or stresses have to be within 50% of their size, with 80% going the right way.", "The polarisation by the tetragonal route, against spontaneous ones inferred from Y-doped HfO2 films: 12% off on 3 values (mark 20%). This met our marks.", "That polarisation, against √3 times the remanent one of (111) HfO2 films with Ce, Y or Zr: 2.1 times as large on 5 values (mark 20%); the changes are 46% off; 2 of 2 go the right way. This missed our marks. A remanent value counts only the part of a film that is polar and switches.", "The steepest slope of a uniform reversal's energy against its polarisation, on the route where it's least, against the coercive fields along c of (111) HfO2 films with Ce, Y or Zr: 7.7 times as large on 5 values (mark 50%). This missed our marks. Films switch by nuclei and moving walls.", "Barriers have no measured values. Other dopants weren't checked, nor the effects of vacancies or strain.", "VASP's r²SCAN+rVV10 differs by 4% on 22 barriers (of 74 meV per formula unit on average).", "In undoped crystals, on 24 barriers (of 106 meV per formula unit on average), the differences from the RPA are 5% for r²SCAN+rVV10, 7% for r²SCAN, 5% for PBEsol, 9% for LDA and 12% for HSE06.", "The free path is searched twice, the second time harder, and the lower sound one is kept. ", "Our DFT code warns that the Berry phases' mesh is coarse, but 2×2×4 k-points changed 15 polarisations by 0.3% at most.", "Another quasi-random arrangement of the dopants changed 48 uniform barriers by 11% on average, and 37 meV per formula unit at most."], "starting_state": {"r²SCAN+rVV10": {"a_b_c_A": [5.252, 5.048, 5.107], "volume_per_cation_site_A3": 33.85, "by_element": {"Ca": {"coordination": 5.9, "bond_A": 2.309, "bader_charge_e": 1.58}, "Hf": {"coordination": 6.6, "bond_A": 2.125, "bader_charge_e": 2.72}, "Zr": {"coordination": 6.5, "bond_A": 2.139, "bader_charge_e": 2.68}, "O": {"coordination": 3.4, "bond_A": 2.136, "bader_charge_e": -1.36}}, "mean_anion_shifts_from_fluorite_A": {"tetragonal_along_a": 0.334, "polar_along_c": 0.263, "antipolar_along_c": 0.26}, "mean_stress_in_the_plane_GPa": 0.1}, "gap_eV": {"r²SCAN+rVV10": 3.95, "HSE06": 5.09}}, "uniform_reversal": {"by the tetragonal structure": {"motion": "The threefold oxygens go back through their fluorite sites, and the same layers end polar.", "barrier_meV_per_formula_unit": {"r²SCAN+rVV10": 47.2, "r²SCAN": 47.1, "PBEsol": 44.5, "HSE06": 46.3}, "polarisation_uC_per_cm2": {"r²SCAN+rVV10": 43.6, "r²SCAN": 42.4, "PBEsol": 44.6, "LDA": 45.6}, "steepest_slope_as_a_field_there_and_back_MV_per_cm": {"r²SCAN+rVV10": [12.1, 8.3], "r²SCAN": [12.0, 7.4], "PBEsol": [11.6, 8.2], "LDA": [12.0, 9.7]}, "reversed_state's_energy_meV_per_formula_unit": {"r²SCAN+rVV10": 40.8, "r²SCAN": 39.2, "PBEsol": 36.8, "LDA": 37.2}, "r²SCAN+rVV10": {"tetragonal_minimum": "a distorted one, in which only 49% of the Hf and Zr that could have eight bonds keep them", "polarisation_normal_to_the_film_uC_per_cm2": 25.3, "anions'_mean_travel_against_the_cations_A": 0.483, "effective_charge_of_an_anion_over_that_travel_e": -1.97, "images": {"charge_switched_uC_per_cm2": [0.0, 6.7, 13.4, 21.8, 28.2, 35.5, 42.7, 48.0, 54.8, 63.9, 73.6, 80.7, 87.1], "energy_meV_per_formula_unit": [0.0, 10.7, 26.2, 32.4, 27.7, 15.4, 8.6, 16.6, 30.0, 41.5, 47.1, 44.4, 40.8], "largest_force_left_eV_per_A": 0.04}}, "top": {"r²SCAN+rVV10": {"a_b_c_A": [5.232, 5.067, 5.084], "angles_deg": [90.0, 90.5, 90.0], "volume_per_cation_site_A3": 33.7, "by_element": {"Ca": {"coordination": 6.1, "bond_A": 2.288, "bader_charge_e": 1.58}, "Hf": {"coordination": 6.3, "bond_A": 2.117, "bader_charge_e": 2.72}, "Zr": {"coordination": 6.5, "bond_A": 2.143, "bader_charge_e": 2.69}, "O": {"coordination": 3.3, "bond_A": 2.136, "bader_charge_e": -1.36}}, "mean_anion_shifts_from_fluorite_A": {"tetragonal_along_a": 0.282, "polar_along_c": -0.139, "antipolar_along_c": -0.123}}, "gap_eV": {"r²SCAN+rVV10": 4.15, "HSE06": 5.28}}}, "with the layers changing roles": {"motion": "The spacer layers turn polar as the polar ones turn into spacers. Halfway is the Pbcn structure, or the tetragonal one where the antipolar shift vanishes.", "barrier_meV_per_formula_unit": {"r²SCAN+rVV10": 55.8, "r²SCAN": 54.8, "PBEsol": 53.9, "LDA": 52.9, "HSE06": 53.5}, "polarisation_uC_per_cm2": {"r²SCAN+rVV10": 45.0, "r²SCAN": 43.0, "PBEsol": 45.3, "LDA": 47.1}, "steepest_slope_as_a_field_there_and_back_MV_per_cm": {"r²SCAN+rVV10": [7.9, 3.9], "r²SCAN": [8.3, 3.9], "PBEsol": [7.8, 3.4], "LDA": [8.5, 2.6]}, "reversed_state's_energy_meV_per_formula_unit": {"r²SCAN+rVV10": 44.3, "r²SCAN": 42.5, "PBEsol": 44.1, "LDA": 47.4}, "antipolar_shift_near_halfway_A": {"r²SCAN+rVV10": 0.05, "r²SCAN": 0.05, "PBEsol": 0.05, "LDA": 0.05}, "r²SCAN+rVV10": {"polarisation_normal_to_the_film_uC_per_cm2": 26.1, "anions'_mean_travel_against_the_cations_A": 0.497, "effective_charge_of_an_anion_over_that_travel_e": -1.97, "images": {"charge_switched_uC_per_cm2": [0.0, 2.2, 5.7, 10.9, 17.7, 25.6, 33.8, 40.8, 50.1, 59.0, 68.0, 79.6, 89.9], "energy_meV_per_formula_unit": [0.0, 0.9, 4.9, 13.3, 23.3, 29.5, 30.7, 31.1, 38.9, 50.6, 55.8, 50.7, 44.3], "largest_force_left_eV_per_A": 0.04}}, "top": {"r²SCAN+rVV10": {"a_b_c_A": [5.227, 5.078, 5.09], "angles_deg": [89.8, 90.5, 90.0], "volume_per_cation_site_A3": 33.78, "by_element": {"Ca": {"coordination": 6.3, "bond_A": 2.31, "bader_charge_e": 1.58}, "Hf": {"coordination": 6.3, "bond_A": 2.115, "bader_charge_e": 2.72}, "Zr": {"coordination": 6.4, "bond_A": 2.137, "bader_charge_e": 2.69}, "O": {"coordination": 3.3, "bond_A": 2.133, "bader_charge_e": -1.36}}, "mean_anion_shifts_from_fluorite_A": {"tetragonal_along_a": 0.286, "polar_along_c": -0.106, "antipolar_along_c": 0.137}, "mean_stress_in_the_plane_GPa": -1.1}, "gap_eV": {"r²SCAN+rVV10": 4.17, "HSE06": 5.29}}}, "across the cation planes": {"motion": "The threefold oxygens go on through a plane of cations, by the Pbcm structure. That moves charge the opposite way to the other two routes.", "barrier_meV_per_formula_unit": {"r²SCAN+rVV10": 144.4, "r²SCAN": 152.9, "PBEsol": 144.3, "LDA": 145.5, "HSE06": 167.7}, "polarisation_uC_per_cm2": {"r²SCAN+rVV10": 64.2, "r²SCAN": 65.0, "PBEsol": 63.9, "LDA": 64.3}, "steepest_slope_as_a_field_there_and_back_MV_per_cm": {"r²SCAN+rVV10": [18.5, 17.8], "r²SCAN": [19.0, 18.6], "PBEsol": [18.8, 18.1], "LDA": [19.6, 18.8]}, "reversed_state's_energy_meV_per_formula_unit": {"r²SCAN+rVV10": 1.3, "r²SCAN": 1.3, "PBEsol": 1.0, "LDA": 1.0}, "r²SCAN+rVV10": {"polarisation_normal_to_the_film_uC_per_cm2": 37.2, "anions'_mean_travel_against_the_cations_A": 0.703, "effective_charge_of_an_anion_over_that_travel_e": -1.99, "images": {"charge_switched_uC_per_cm2": [0.0, 7.2, 17.4, 30.1, 45.6, 62.8, 80.9, 97.2, 110.6, 121.1, 128.3], "energy_meV_per_formula_unit": [0.0, 7.4, 39.2, 87.0, 127.9, 144.3, 128.5, 89.5, 41.0, 9.2, 1.3], "largest_force_left_eV_per_A": 0.06}}, "top": {"r²SCAN+rVV10": {"a_b_c_A": [5.3, 4.992, 5.051], "angles_deg": [91.2, 90.1, 90.1], "volume_per_cation_site_A3": 33.4, "by_element": {"Ca": {"coordination": 5.4, "bond_A": 2.307, "bader_charge_e": 1.59}, "Hf": {"coordination": 6.1, "bond_A": 2.111, "bader_charge_e": 2.71}, "Zr": {"coordination": 6.0, "bond_A": 2.123, "bader_charge_e": 2.67}, "O": {"coordination": 3.1, "bond_A": 2.112, "bader_charge_e": -1.35}}, "mean_anion_shifts_from_fluorite_A": {"tetragonal_along_a": 0.342, "polar_along_c": 0.601, "antipolar_along_c": 0.599}}, "gap_eV": {"r²SCAN+rVV10": 3.76, "HSE06": 4.84}}}}, "easiest_uniform_route": {"r²SCAN+rVV10": "by the tetragonal structure", "r²SCAN": "by the tetragonal structure", "PBEsol": "by the tetragonal structure", "HSE06": "by the tetragonal structure"}, "lowest_free_path_found": {"search": "PET-MAD relaxed 14 paths, towards 3 reversed states. The one that was kept, by its r²SCAN+rVV10 top, began as the route across the cation planes, taken by single rows of oxygen. It has 8 high summits in PET-MAD, of which r²SCAN+rVV10 refined 1.", "barrier_meV_per_formula_unit": {"r²SCAN+rVV10": 28.2, "r²SCAN": 33.1, "PBEsol": 29.7, "LDA": 28.2, "HSE06": 38.3}, "PET-MAD": {"deepest_well_on_the_way_under_both_polar_states_meV_per_formula_unit": 15}, "r²SCAN+rVV10": {"barrier_eV_per_cell": 0.9, "barrier_over_the_lowest_uniform_one": 0.6, "rows_of_oxygen_at_the_top": {"under a fifth of the way": 2, "on their way": 2, "over four fifths of the way": 4}}, "top": {"r²SCAN+rVV10": {"a_b_c_A": [5.257, 5.017, 5.107], "angles_deg": [90.3, 90.0, 90.3], "volume_per_cation_site_A3": 33.67, "by_element": {"Ca": {"coordination": 5.7, "bond_A": 2.31, "bader_charge_e": 1.59}, "Hf": {"coordination": 6.5, "bond_A": 2.123, "bader_charge_e": 2.71}, "Zr": {"coordination": 6.6, "bond_A": 2.146, "bader_charge_e": 2.68}, "O": {"coordination": 3.3, "bond_A": 2.137, "bader_charge_e": -1.36}}, "mean_anion_shifts_from_fluorite_A": {"tetragonal_along_a": 0.327, "polar_along_c": 0.73, "antipolar_along_c": 0.73}, "mean_stress_in_the_plane_GPa": 1.6}, "gap_eV": {"r²SCAN+rVV10": 4.0, "HSE06": 5.15}}}, "changes": {"from": "Hf0.5Zr0.5O2 with Ca on 6.25% of the cation sites and compensating vacancies on 3.12% of the O sites, stress-free", "the barrier to uniform reversal by the tetragonal structure, in meV per formula unit": {"r²SCAN+rVV10": 1.0, "r²SCAN": 0.6, "PBEsol": 1.0, "HSE06": 1.3, "methods_agree_on_the_sign": "too close to tell"}, "the barrier to uniform reversal with the layers changing roles, in meV per formula unit": {"r²SCAN+rVV10": 1.3, "r²SCAN": 1.1, "LDA": 0.9, "HSE06": 1.7, "methods_agree_on_the_sign": "too close to tell"}, "the barrier to uniform reversal across the cation planes, in meV per formula unit": {"r²SCAN+rVV10": 2.3, "r²SCAN": 1.7, "PBEsol": 2.1, "LDA": 3.1, "HSE06": 1.0, "methods_agree_on_the_sign": "too close to tell"}, "the barrier on the lowest free path found, in meV per formula unit": {"HSE06": 0.6, "methods_agree_on_the_sign": "too close to tell"}, "the polarisation that reverses by the tetragonal structure, in μC/cm²": {"r²SCAN+rVV10": 0.2, "r²SCAN": 0.2, "PBEsol": 0.2, "LDA": 0.2, "methods_agree_on_the_sign": "too close to tell"}, "the polarisation that reverses across the cation planes, in μC/cm²": {"r²SCAN+rVV10": 0.1, "r²SCAN": 0.0, "PBEsol": 0.0, "LDA": 0.1, "methods_agree_on_the_sign": "too close to tell"}}, "r²SCAN+rVV10_structure_at_the_top_by_the_tetragonal_structure": {"cell_A": [[10.464, 0.044, -0.038], [-0.049, 10.134, -0.038], [-0.049, 0.044, 10.169]], "fractional_positions": {"Ca": "0.9893 0.0098 0.0278; 0.2553 0.5049 0.2801", "Hf": "0.9926 0.0073 0.5330; 0.0046 0.2523 0.7754; 0.9918 0.4955 0.5167; 0.0151 0.7467 0.2813; 0.2418 0.2483 0.5302; 0.2427 0.7378 0.5261; 0.5079 0.2439 0.2850; 0.4987 0.2605 0.7772; 0.5054 0.5217 0.0218; 0.4926 0.5111 0.5246; 0.5118 0.7411 0.2788; 0.7417 0.0202 0.7651; 0.7338 0.2440 0.0285; 0.7414 0.2472 0.5246; 0.7389 0.7519 0.0342", "Zr": "0.0175 0.2403 0.2764; 0.9863 0.5136 0.0330; 0.0187 0.7325 0.7625; 0.2527 0.0008 0.2705; 0.2589 0.0025 0.7728; 0.2281 0.2378 0.0107; 0.2663 0.5105 0.7882; 0.2291 0.7473 0.0331; 0.4860 0.0131 0.0282; 0.4839 0.0079 0.5216; 0.5169 0.7557 0.7712; 0.7615 0.0103 0.2765; 0.7587 0.5052 0.2776; 0.7598 0.5078 0.7729; 0.7557 0.7542 0.5255", "O": "0.1397 0.1249 0.1506; 0.1057 0.0982 0.3953; 0.1412 0.1110 0.6441; 0.1099 0.1244 0.8904; 0.0967 0.3660 0.1173; 0.1575 0.3456 0.3823; 0.0783 0.3488 0.6167; 0.1611 0.3591 0.8606; 0.1279 0.6218 0.1483; 0.1068 0.6185 0.4101; 0.1463 0.6103 0.6552; 0.1150 0.6130 0.9011; 0.0941 0.8622 0.1418; 0.1789 0.8476 0.3715; 0.0920 0.8529 0.6159; 0.1467 0.8621 0.8723; 0.3837 0.1613 0.1470; 0.3541 0.1354 0.4026; 0.3914 0.1354 0.6529; 0.3535 0.1348 0.8956; 0.4170 0.3858 0.3881; 0.3402 0.3853 0.6442; 0.3995 0.3887 0.9116; 0.3912 0.6292 0.1446; 0.3742 0.6511 0.4062; 0.3977 0.6340 0.6539; 0.3666 0.6476 0.8994; 0.3261 0.9114 0.0991; 0.4264 0.9083 0.3480; 0.3399 0.8906 0.6129; 0.4255 0.9059 0.8568; 0.6322 0.1149 0.1496; 0.6117 0.1125 0.4010; 0.6327 0.1346 0.6485; 0.5986 0.1290 0.8972; 0.5637 0.3654 0.1324; 0.6687 0.3520 0.3715; 0.5886 0.3762 0.6355; 0.6559 0.3733 0.8824; 0.6409 0.6193 0.1514; 0.6140 0.6087 0.3999; 0.6507 0.6327 0.6486; 0.6162 0.6273 0.8975; 0.5725 0.8523 0.1138; 0.6695 0.8517 0.3693; 0.6013 0.8799 0.6280; 0.6852 0.8713 0.8789; 0.8746 0.1575 0.1542; 0.8618 0.1354 0.4043; 0.8862 0.1355 0.6475; 0.8465 0.1387 0.8907; 0.8216 0.4090 0.1065; 0.9157 0.3955 0.3606; 0.8329 0.3936 0.6191; 0.9163 0.4066 0.8657; 0.8868 0.6448 0.1538; 0.8588 0.6329 0.4013; 0.8995 0.6267 0.6436; 0.8666 0.6629 0.8965; 0.8283 0.8980 0.1261; 0.9130 0.8866 0.3904; 0.8547 0.8849 0.6608"}}, "run_times": ["tighter r²SCAN+rVV10 relaxations of the phases in our DFT code, 6 runs (94 atoms): 64 to 196 s each on 8 vCPUs (AMD EPYC 9755, Intel Xeon).", "one route's r²SCAN+rVV10 relaxations and elastic bands in our DFT code, with starts and steps from PET-MAD, 4 runs (94 atoms): 543 to 981 s each on 8 vCPUs (AMD EPYC 9755).", "a search for paths with PET-MAD, and its r²SCAN+rVV10 saddles in our DFT code, 2 runs (94 atoms): 1,181 to 2,121 s each on 16 vCPUs (AMD EPYC 9755).", "r²SCAN+rVV10 single points in our DFT code, with a search for lower electronic states and Bader charges (94 atoms): 1,868 s on 8 vCPUs (AMD EPYC 9755).", "the phases, bands and saddle relaxed again in r²SCAN, in our DFT code, with steps from PET-MAD (94 atoms): 1,980 s on 8 vCPUs (AMD EPYC 9755).", "tighter r²SCAN relaxations of the phases in our DFT code (94 atoms): 388 s on 8 vCPUs (AMD EPYC 9755).", "r²SCAN single points in our DFT code, with a search for lower electronic states (94 atoms): 927 s on 8 vCPUs (AMD EPYC 9755).", "the phases, bands and saddle relaxed again in PBEsol, in our DFT code, with steps from PET-MAD (94 atoms): 1,577 s on 8 vCPUs (AMD EPYC 9755).", "tighter PBEsol relaxations of the phases in our DFT code (94 atoms): 320 s on 8 vCPUs (AMD EPYC 9755).", "PBEsol single points in our DFT code, with a search for lower electronic states (94 atoms): 282 s on 8 vCPUs (AMD EPYC 9755).", "the phases, bands and saddle relaxed again in LDA, in our DFT code, with steps from PET-MAD (94 atoms): 1,904 s on 8 vCPUs (AMD EPYC 9755).", "tighter LDA relaxations of the phases in our DFT code (94 atoms): 192 s on 8 vCPUs (AMD EPYC 9755).", "LDA single points in our DFT code, with a search for lower electronic states (94 atoms): 153 s on 8 vCPUs (AMD EPYC 9755).", "HSE06 single points in our DFT code, with a search for lower electronic states (94 atoms): 73 s on one H100.", "r²SCAN+rVV10 single points in our DFT code, with a search for lower electronic states and Berry phases (94 atoms): 2,501 s on 8 vCPUs (AMD EPYC 9755).", "r²SCAN single points in our DFT code, with a search for lower electronic states and Berry phases (94 atoms): 2,208 s on 8 vCPUs (AMD EPYC 9755).", "PBEsol single points in our DFT code, with a search for lower electronic states and Berry phases (94 atoms): 714 s on 8 vCPUs (AMD EPYC 9755).", "LDA single points in our DFT code, with a search for lower electronic states and Berry phases (94 atoms): 523 s on 8 vCPUs (AMD EPYC 9755)."]}